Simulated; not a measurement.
{"formula": "Hg3TeS2F6", "space_group": "P-3m1", "property": "spin–orbit splittings at the band edges", "method": {"name": "r²SCAN with spin–orbit coupling", "program": "dft", "known_error": "In our tests on 11 semiconductors with no atom heavier than tellurium, r²SCAN's split-off energies were typically 5% under the measured ones (in Carrier and Wei, arXiv:cond-mat/0403409), while its gaps are usually too narrow, and its spin splittings have had only one test against measurement (Sakano et al., arXiv:1205.3005)."}, "notes": ["The bands, and so the gap, were made self-consistent with spin–orbit coupling, with no atom moved.", "The crystal has an inversion, which with time reversal keeps every level twofold, so no band's spins are split.", "Coordinates of k are in the reciprocal axes of the conventional cell.", "The remaining notes are on the crystal's structure and ground state.", "The gap of a halide in r²SCAN+rVV10 is typically 25 to 35% too narrow, by our tests."], "structure": {"cell": {"a": 7.769, "c": 4.638}, "sites": [["Hg", "3e", 0.5, 0, 0], ["Te", "1b", 0, 0, 0.5], ["S", "2d", "1/3", "2/3", 0.1677], ["F", "6i", 0.1287, 0.8713, 0.2564]], "relaxed_in": "r²SCAN+rVV10", "starting_structure": "a calculated one, made by putting other elements into a structure from the Materials Project or the Crystallography Open Database and relaxing it with the learned potential PET-OMat"}, "values": {"r²SCAN_gap_without_the_coupling_eV": 1.61, "r²SCAN_gap_with_the_coupling_eV": 1.61, "valence_top_at": "H", "conduction_bottom_at": "near k = (0, 0.17, 0.02)", "valence_spin_splitting_meV": 0, "valence_spin_splitting_coefficient_α_eV_Å": 0, "conduction_spin_splitting_meV": 0, "conduction_spin_splitting_coefficient_α_eV_Å": 0}, "ground_state": {"method": "r²SCAN+rVV10", "program": "dft", "energy_above_hull_meV_per_atom": 98, "magnetic_order": "none"}, "notes_on_the_results": {"notes": ["Without the coupling, neither edge is a threefold level that lies clear of the other bands, so no split-off energy is given."]}, "run_times": {"this_property": ["r²SCAN single point, 2 runs (12 atoms): 8 s (36 k-points) and 9 s (200 k-points) on 4 vCPUs (Intel Xeon).", "r²SCAN single point with band energies, 3 runs (12 atoms, 36 k-points): from 12 s (bands at 56 k-points) to 16 s (bands at 46 k-points) on 4 vCPUs (Intel Xeon), summing to 42 s.", "r²SCAN+SOC single point with band energies (12 atoms, 36 k-points, with a search for the band edges over many further k-points): 10 s on 16 vCPUs (Intel Xeon).", "Together these used 6.6 vCPU-minutes."]}}